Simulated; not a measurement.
{"formula": "Ba(AsF6)2", "space_group": "P1", "property": "point defect", "of": {"defect": "Si on As's site", "site": ["As", "1a", 0.9002, 0.6747, 0.7371]}, "method": {"name": "HSE06 supercell at one k-point, with the atoms held where r²SCAN+rVV10 left them after a search in PBEsol, and corrected for its size", "program": "VASP 6.6.1, with our DFT code for the band gap and the permittivities, and pydefect 0.10.1 for the correction", "known_error": "Only two deep acceptors' levels were checked, which were 0.06 and 0.13 eV deeper than measured; it binds localised holes less deeply than our study in r²SCAN, by up to 2 eV in the widest gaps."}, "notes": ["Charges from +1 to −1 were calculated, in a supercell of 60 atoms whose images lie 9.8 Å apart. There, at one mean-value k-point, away from Γ, VASP relaxed eleven defect structures with PBEsol, and then, with r²SCAN+rVV10, the best at each charge that the defect held. A relaxation stops, often at its first step in the second functional, once it is predicted to gain under 4 meV more in the first or 8 meV in the second, and that gain is counted. One that runs out of steps may have up to 50 meV left. The size correction (after Kumagai and Oba) uses a static permittivity of 3.8 to 4.9 by axis. Of two sites it is on the one that is lowest at a charge of −1, by 0.03 eV in PBEsol. Its other charges were started only there, and on another site its levels may differ.", "Only the nearest neighbours are listed, so longer bonds may be left out.", "The remaining notes are on the crystal's structure and ground state.", "The gap of a halide in r²SCAN+rVV10 is typically 25 to 35% too narrow, by our tests."], "caution": "Some of these results are doubtful; see the notes after them.", "values": {"host_band_gap_eV": 8.05, "stable_charges": [0, -1], "further_charges_may_be_stable": true, "transition_levels": [{"charges": "0/-1", "above_valence_band_eV": 2.61, "below_conduction_band_eV": 5.44}]}, "structure": {"cell": {"a": 4.907, "b": 5.307, "c": 9.556, "alpha": 76.6, "beta": 74.54, "gamma": 62.52}, "sites": [["Ba", "1a", 0, 0, 0], ["As", "1a", 0.4859, 0.5433, 0.2646], ["As", "1a", 0.9002, 0.6747, 0.7371], ["F", "1a", 0.0508, 0.512, 0.9065], ["F", "1a", 0.1001, 0.8836, 0.7138], ["F", "1a", 0.0845, 0.7476, 0.2861], ["F", "1a", 0.2105, 0.407, 0.652], ["F", "1a", 0.4546, 0.4612, 0.0965], ["F", "1a", 0.4509, 0.2412, 0.3538], ["F", "1a", 0.5191, 0.8523, 0.1496], ["F", "1a", 0.5228, 0.6446, 0.4104], ["F", "1a", 0.5892, 0.9331, 0.8489], ["F", "1a", 0.6913, 0.4653, 0.7942], ["F", "1a", 0.7356, 0.8453, 0.5885], ["F", "1a", 0.8889, 0.3548, 0.2093]], "relaxed_in": "r²SCAN+rVV10", "starting_structure": "a guess, made by putting other elements into another crystal's structure, and relaxing or resizing it with learned potentials"}, "ground_state": {"method": "r²SCAN+rVV10", "program": "our DFT code", "energy_above_hull_meV_per_atom": 0, "magnetic_order": "none"}, "notes_on_the_results": {"notes": ["VASP then ran HSE06 on two of the defect's structures and on the perfect cell, with the atoms held. Those are the states that were stable in r²SCAN or might become so, and the hybrid hasn't tested any other charge. The valence-band top is the perfect cell's highest level, moved by r²SCAN's step from its k-point to the true top, and the gap of 8.1 eV is HSE06's by our DFT code.", "As the Fermi level rises through the gap, the defect's charge goes from 0 to −1. (0/−1) lies 2.61 eV above the valence-band top and 5.44 eV below the conduction-band bottom. No positive state was found to be stable in the gap (but no starting structure put a second hole into the first one's distortion).", "Counting from the valence-band top, the study from r²SCAN+rVV10's energies, in the same gap, has (0/−1) at 4.38 eV. That study's energy at a charge of 0 isn't plain r²SCAN's, whose self-interaction tends to spread a carrier. The trapped hole's energy is taken from its orbital, as calculated in the same structure without that carrier.", "At a charge of −1, it has 6 F at 1.60 to 1.82 Å, where As had 6 F at 1.68 to 1.82 Å, and lies 0.3 Å off the site. At a charge of 0, with one unpaired electron and 97% of the atoms' spin on two F, it has 6 F at 1.66 to 1.72 Å, where As had 6 F at 1.68 to 1.82 Å.", "At a charge of 0, HSE06 leaves a force of 0.7 eV/Å, net of any in the perfect cell, on an atom, so that state might gain up to some tenths of an eV by relaxing. With self-interaction taken out, the study in r²SCAN traps a hole 4.38 eV from the valence-band top, at a charge of 0. Methods can differ by half an eV or more on such a carrier, even on one structure.", "HSE06 often makes so wide a gap too narrow, by a few tenths of an eV or, in the widest, by over 2 eV, so levels may lie further from one edge or both than is given, and one just inside the true gap may be missed."]}, "run_times": {"this_property": ["Our DFT code, r²SCAN single point (15 atoms, 60 k-points): 22 s on 4 vCPUs (AMD EPYC).", "Our DFT code, r²SCAN single point (15 atoms, 192 k-points): 12 s on 16 vCPUs (AMD EPYC).", "Our DFT code, r²SCAN single point with band energies, 2 runs (15 atoms, 60 k-points): 9 s (bands at 52 k-points) and 17 s (bands at 176 k-points) on 16 vCPUs (AMD EPYC).", "Our DFT code, HSE06 single point with band energies (15 atoms, 24 k-points, bands at 2 k-points): 84 s on 16 vCPUs (AMD EPYC).", "Our DFT code, r²SCAN single point with band energies (15 atoms, 96 k-points, bands at 4 k-points): 11 s on 16 vCPUs (AMD EPYC).", "Our DFT code, r²SCAN DFPT Γ-point phonons, permittivity and Born charges with their ground state (15 atoms, 60 k-points, further k-points of its own for the field's response): 45 s on 16 vCPUs (AMD EPYC).", "pydefect, finite-size charge corrections, 21 runs: 2 to 3 s each on 4 vCPUs, summing to 46 s.", "Its runs, timed or not, include those on the perfect crystal, and the semilocal search for the defect's structures."]}}